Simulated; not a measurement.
{"formula": "NiSeO3·2H2O", "space_group": "P2_1/c", "property": "refractive index and optical absorption", "method": {"name": "r²SCAN+U by independent particles, moved to HSE06's gap, without excitons, local fields, phonons or spin–orbit coupling", "program": "dft", "known_error": "We have no test on magnets, and in our tests on 54 other crystals with direct gaps over 1.2 eV, it missed the refractive index measured below the gap by 3% on average."}, "notes": ["In a magnet one shift for all transitions is crude, and those within an ion's own shell, which colour many such crystals, are missing.", "The onsets share the error of HSE06's gap. In our tests on 44 magnetic insulators of 3d metals, HSE06 missed the measured gap, mostly an edge of absorption, by 0.7 eV on average, and was usually too wide.", "The remaining notes are on the crystal's structure and ground state.", "In our tests on oxides of divalent Mn or Ni, the gap in r²SCAN with a U was mostly too narrow, by up to 1.8 eV.", "r²SCAN+U can choose the wrong magnetic order, or give one to a crystal that really has none."], "caution": "The crystal's structure or ground state is in some doubt; see the notes after the results.", "values": {"refractive_index_at_long_wavelengths": 1.74, "electronic_permittivity": 3.04, "refractive_index_at_589_nm": 1.77, "refractive_index_at_589_nm_by_polarisation": {"at 22° from c": 1.73, "along b": 1.77, "at 13° from a": 1.81}, "birefringence_at_long_wavelengths": 0.08, "birefringence_at_589_nm": 0.086, "abbe_number": 43, "onset_of_direct_absorption_at_1_per_μm_eV": 5.54, "onset_above_band_gap_eV": 0.04, "onset_of_direct_absorption_at_10_per_μm_eV": 5.85, "direct_absorption_at_589_nm_per_μm": 0, "efficiency_of_an_ideal_solar_cell_0.5_μm_thick_by_direct_absorption_percent": 0.0}, "measured": ["Measured: refractive index 1.744 (ahlfeldite, at 589 nm, single value)."], "structure": {"cell": {"a": 6.449, "b": 8.712, "c": 9.097, "beta": 125.31}, "sites": [["Ni", "4e", 0.1679, 0.1374, 0.0193], ["H", "4e", 0.0799, 0.1317, 0.6423], ["H", "4e", 0.308, 0.0758, 0.6332], ["H", "4e", 0.3049, -0.0164, 0.2969], ["H", "4e", 0.43, 0.1481, 0.3742], ["Se", "4e", 0.2349, 0.6528, 0.3363], ["O", "4e", 0.0902, 0.6715, 0.7641], ["O", "4e", 0.1402, 0.5935, 0.4692], ["O", "4e", 0.1578, 0.1408, 0.5765], ["O", "4e", 0.4078, 0.0642, 0.292], ["O", "4e", 0.4591, 0.2009, 0.0009]], "relaxed_in": "r²SCAN+U (U = 2.4 eV on Ni)", "starting_structure": "a measured one from the Crystallography Open Database"}, "ground_state": {"method": "r²SCAN+U", "program": "dft", "energy_above_hull_meV_per_atom": 0, "magnetic_order": "antiferromagnetic"}, "notes_on_the_results": {"notes": ["Every transition is moved up by 1.19 eV, which makes the least direct gap 5.52 eV, as in HSE06. That is also its band gap, to within 0.02 eV.", "The transition across r²SCAN+U's least direct gap is forbidden or nearly so: its Kane energy 2|p|²/m is under 0.01 eV. The first transition at that point whose mean Kane energy is 1 eV or more lies 1.32 eV higher.", "Some polarisation reaches 1 per μm at 5.53 eV, and at 5.67 eV all of them do, a spread of 0.14 eV. The first polarisation lies at 15° from a and the last at 53° from c, 87° apart.", "Up to 13 eV, the mean ε₂, smoothed, has a peak of 3.2 at 7.4 eV.", "The remaining notes are on the crystal's structure and ground state.", "In rougher runs, whose k-points may differ, another magnetic order has nearly the lowest one's energy, and a gap in r²SCAN+U that is about 0.4 eV narrower."]}, "run_times": {"this_property": ["HSE06 single point with band energies (88 atoms, 6 k-points, bands at 7 k-points, spin-polarised): 2.7 min on 32 vCPUs (AMD EPYC).", "r²SCAN+U single point with independent-particle optics, 2 runs (88 atoms, 48 k-points, spin-polarised): 2.9 min (1 k-point for the optics, 170 empty bands) and 1.9 h (246 empty bands) on 16 vCPUs (AMD EPYC).", "Together these used 33 vCPU-hours."]}}